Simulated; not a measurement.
{"formula": "KHg2Np3Cl12", "space_group": "C2/m", "property": "electric field gradients and quadrupole couplings", "method": {"name": "r²SCAN+U (U = 1 eV on Np)", "program": "dft", "known_error": "These runs use the DFT code's usual PAW data, as the ground state did."}, "notes": ["The gradients are for atoms at rest. Vzz is the tensor's principal value of largest size. A coupling is the size of eQVzz/h, for the isotope's tabulated quadrupole moment Q (Stone, IAEA, INDC(NDS)-0833, 2021). A site's number counts its element's sites in the structure's order.", "Spin–orbit coupling is left out, which can move the gradients at and beside Hg and Np. In our tests it moved some heavy elements' by next to nothing, and Bi's in Bi₂Se₃ by over half.", "We haven't compared a gradient at Hg with measurement, so the known error doesn't cover it.", "The gradients are those of the magnetic state, whose order, uneven filling of the orbitals or slight distortion can give a site a gradient or an asymmetry that the structure's symmetry forbids. Where it makes a site's atoms differ, the largest is given. An NQR line leaves out the hyperfine field of that order, which would split it.", "The remaining notes are on the crystal's structure and ground state.", "The ground state's moments on neptunium are the spins alone, without the orbital moments that spin–orbit coupling brings. The real moments on neptunium, and their order, may be quite different, or they may vanish.", "The ground state's two gaps alone don't show whether spin–orbit coupling has inverted the bands.", "With spin–orbit coupling a gap in r²SCAN+U is usually too narrow, unless the bands are inverted, so it needn't be nearer the real one than the gap without.", "r²SCAN+U can choose the wrong magnetic order, or give one to a crystal that really has none.", "With a U, an order of the f orbitals can distort a crystal far more than it really does."], "caution": "The crystal's structure or ground state is in some doubt; see the notes after the results.", "structure": {"cell": {"a": 17.929, "b": 10.167, "c": 10.844, "beta": 122.32}, "sites": [["K", "2a", 0, 0, 0], ["Hg", "4i", 0.4434, 0, 0.3189], ["Np", "2c", 0, 0, 0.5], ["Np", "4f", 0.25, 0.25, 0.5], ["Cl", "4i", 0.0544, 0, 0.778], ["Cl", "4i", 0.312, 0, 0.5599], ["Cl", "8j", 0.1244, 0.1948, 0.5514], ["Cl", "8j", 0.1478, 0.1963, 0.2323]], "relaxed_in": "r²SCAN+U (U = 1 eV on Np)", "starting_structure": "a calculated one from the Alexandria database"}, "values": {"sites": {"K": {"Vzz_1e21_V_per_m2": -1.93, "asymmetry": 0.45, "isotope": "39K", "quadrupole_coupling_size_MHz": 2.82, "highest_NQR_line_MHz": 1.45}, "Hg": {"Vzz_1e21_V_per_m2": -4.73, "asymmetry": 0.05, "Vzz_axis": "towards a neighbouring Hg", "isotope": "201Hg", "quadrupole_coupling_size_MHz": 44.2, "highest_NQR_line_MHz": 22.1}, "Np1": {"Vzz_1e21_V_per_m2": null}, "Np2": {"Vzz_1e21_V_per_m2": null}, "Cl1": {"Vzz_1e21_V_per_m2": 3.09, "asymmetry": 0.1, "isotope": "35Cl", "quadrupole_coupling_size_MHz": 6.1, "highest_NQR_line_MHz": 3.06}, "Cl2": {"Vzz_1e21_V_per_m2": 8.2, "asymmetry": 0.41, "isotope": "35Cl", "quadrupole_coupling_size_MHz": 16.2, "highest_NQR_line_MHz": 8.33}, "Cl3": {"Vzz_1e21_V_per_m2": 7.61, "asymmetry": 0.47, "isotope": "35Cl", "quadrupole_coupling_size_MHz": 15.0, "highest_NQR_line_MHz": 7.79}, "Cl4": {"Vzz_1e21_V_per_m2": 5.8, "asymmetry": 0.11, "isotope": "35Cl", "quadrupole_coupling_size_MHz": 11.5, "highest_NQR_line_MHz": 5.74}}}, "ground_state": {"method": "r²SCAN+U", "program": "dft", "energy_above_hull_meV_per_atom": 199, "magnetic_order": "ferromagnetic", "kind_of_order_is_decided_in_this_method": false}, "notes_on_the_results": {"notes": ["In 10²¹ V/m², Vzz comes out as −49.1 (asymmetry 0.15) at Np1 and −26.7 (asymmetry 0.63) at Np2. That isn't given as a value, since the f shell may be partly filled, and this calculation can't be relied on for which of its orbitals are filled.", "The remaining notes are on the crystal's structure and ground state.", "The crystal's relaxation began in space group R-3m with 18 atoms in the primitive cell, and didn't keep that symmetry.", "The magnetic order is undecided, since the lowest states are too close to rank with confidence.", "The electrons with a U may settle in several states, and this is the lowest that a search found in this cell."]}, "run_times": {"this_property": ["r²SCAN+U single point with electric field gradients (18 atoms, 60 k-points, spin-polarised): 71 s on 16 vCPUs (Intel Xeon)."]}}